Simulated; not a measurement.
{"formula": "ScMnGe", "space_group": "P4/nmm", "property": "relaxed structure and formation energy", "method": {"name": "r²SCAN", "program": "dft", "known_error": "On magnetic metals in our tests, it missed measured formation enthalpies by 0.08 eV per atom and volumes by 2% on average. Its competing phases and elements may have used any of our builds. Put on one zero, their energies agreed within 0.13 meV per atom in nine of ten, but about one magnetic run in fifty ended in another state."}, "notes": ["A learned potential took the relaxation's first steps, and DFT finished it. No distortion of lower symmetry was looked for, except any that an order of spins or orbitals brings, so the crystal may be unstable against one.", "The hull is built from a list of measured and predicted phases of these elements, in the same method. Most of those were relaxed by a learned potential and then loosely by DFT, which in a few left the potential's cell as it was.", "In our tests the cohesive energies of 22 transition metals missed by 0.4 eV per atom on average, and a compound carries its elements' errors in proportion.", "The states at the Fermi level are averaged over about 0.1 eV.", "The formation energy is relative to hcp Sc (ferromagnetic in r²SCAN, unlike the real metal; the moments lower that metal by about 40 meV per Sc atom), antiferromagnetic δ-Mn (lower in r²SCAN than its usual form) and diamond Ge.", "r²SCAN can give a metal moments that are too large, or that the real one lacks, and can choose the wrong order.", "r²SCAN's large moments on Mn made several metals' volumes over 5% too large in our tests."], "caution": "Some of these results are doubtful; see the notes after them.", "values": {"formation_energy_eV_per_atom": -0.662, "energy_above_hull_meV_per_atom": 25, "cohesive_energy_eV_per_atom": 4.37, "band_gap_eV": 0.0, "states_at_fermi_level_per_eV_per_atom": 0.74, "unenhanced_sommerfeld_coefficient_mJ_per_K2_per_mol_of_atoms": 1.74, "density_g_per_cm3": 5.47, "volume_Å3_per_atom": 17.45, "magnetic_order": "antiferromagnetic", "kind_of_order_is_decided_in_this_method": true, "net_moment_μB_per_formula_unit": 0.0, "dimensions_of_bonding": 3, "is_polar": false, "nearest_neighbours_Å": {"Mn–Ge": 2.61, "Sc–Ge": 2.82}, "neighbours": {"Sc": "5 Ge (4 at 2.82 and 1 at 2.83 Å), 4 Mn at 3.04 Å and 4 Sc at 3.54 Å", "Mn": "4 Ge at 2.61 Å, 4 Mn at 2.75 Å and 4 Sc at 3.04 Å [cuboctahedron]", "Ge": "4 Mn at 2.61 Å and 5 Sc (4 at 2.82 and 1 at 2.83 Å)"}, "shortest_distances_of_other_pairs_Å": {"Ge–Ge": 3.89}, "lowest_mixture_of_other_formulas": [{"formula": "Sc3Mn2Ge3", "space_group": "Cmcm", "share_of_atoms": 0.889, "formation_energy_eV_per_atom": -0.714, "structure_is_by_analogy": true}, {"formula": "Mn", "share_of_atoms": 0.111}], "energy_above_that_mixture_meV_per_atom": -27}, "structure": {"origin_choice": 2, "cell": {"a": 3.895, "c": 6.901}, "sites": [["Sc", "2c", 0.25, 0.25, 0.339], ["Mn", "2a", 0.75, 0.25, 0], ["Ge", "2c", 0.25, 0.25, 0.749]], "relaxed_in": "r²SCAN", "before_relaxation": {"source": "a calculated one from the Alexandria database", "space_group": "P4/nmm", "origin_choice": 2, "cell": {"a": 3.837, "c": 6.8}, "sites": [["Sc", "2c", 0.25, 0.25, 0.3313], ["Mn", "2a", 0.75, 0.25, 0], ["Ge", "2c", 0.25, 0.25, 0.7607]]}}, "notes_on_the_results": {"notes": ["The crystal lies 25 meV per atom above another structure of this formula, one built by analogy with a form of ScNiGe, in space group Pnma. That structure has a formation energy of −0.687 eV per atom and 17.4 Å³ per atom, and is listed with 12 atoms in its primitive cell. On its own mesh of k-points, that structure's gap is zero in r²SCAN.", "Another structure of this formula, one from the Materials Project in space group P-62m, lies 21 meV per atom below the crystal.", "In its magnetic order, a distortion strains the crystal by up to 0.7% and shifts atoms by up to 0.03 Å, which is averaged out in the structure that is given."]}, "run_times": {"relaxation_and_ground_state": ["The learned potential PET-OMat, first guess at the structure, which DFT may not use (6 atoms): 12 s on 4 vCPUs (AMD EPYC).", "r²SCAN single point, 12 runs (spin-polarised): from 9 s (6 atoms, 300 k-points, light settings) to 33 s (12 atoms, 150 k-points, light settings) on 4 vCPUs, summing to 3.2 min.", "r²SCAN single point, 7 runs (spin-polarised): from 6 s (12 atoms, 400 k-points) to 32 s (24 atoms, 96 k-points, light settings) on 16 vCPUs, summing to 97 s.", "r²SCAN relaxation, 5 runs (spin-polarised): from 9 s (6 atoms, 384 k-points, 8 steps) to 36 s (12 atoms, 168 k-points, 6 steps) on 16 vCPUs, summing to 87 s.", "r²SCAN single point with band energies (12 atoms, 400 k-points, bands at 324 k-points, spin-polarised): 69 s on 16 vCPUs (Intel Xeon).", "Together these used 81 vCPU-minutes."]}}